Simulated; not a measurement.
{"formula": "SrGa2S4", "space_group": "Fddd", "property": "the electronic and static permittivities, Born charges and optical vibrations at Γ", "method": {"name": "the dielectric response, starting from the crystal as relaxed in PBE0", "program": "our DFT code", "run_in": "PBE0", "by_quantity": ["birefringence: PBE0, of the electrons alone, at long wavelengths; in size", "refractive index: PBE0, of the electrons alone, at long wavelengths"], "in_general": "Perturbation theory gives the electronic permittivity and, except in most magnets, the Born charges. Where it can't take the ground state's functional, another stands in. Harmonic vibrations give the ions' part. Against measurements, r²SCAN's electronic permittivity was typically 5% off (HSE06's 2%), at worst 31% high or 66% low, and the top frequency 3%. Across 120 crystals, r²SCAN's static permittivity was typically 4% off below 20, and 21% above. Our DFT code gives the electrons' response and force constants. A repeat uses VASP. Our own scripts take slopes where runs give only forces or Berry phases, impose symmetry and sum rules, find the modes, and apply Gonze and Lee's formulas.", "caveats": ["Our DFT code calculated the response to a field and the vibrations at Γ by perturbation theory in PBE0, for the relaxed crystal. The force constants come from a coarser k-mesh than usual, and are corrected by the change that r²SCAN shows between the two. The field's k-mesh was a little too coarse. So the response is corrected by two thirds of the change that r²SCAN shows from that mesh to a converged one, since HSE06's electronic permittivity changed by about that share in our tests.", "Those differ slightly, which adds to the error of any difference between the runs, and can by itself fail a check."]}, "structure": {"origin_choice": 2, "cell": {"a": 12.252, "b": 20.603, "c": 21.109}, "sites": [["Sr", "8a", 0.125, 0.125, 0.125], ["Sr", "8b", 0.125, 0.125, 0.625], ["Sr", "16g", 0.125, 0.125, 0.3733], ["Ga", "32h", 0.0861, 0.3035, 0.2498], ["Ga", "32h", 0.1234, 0.2631, 0.7505], ["S", "32h", 0.0011, 0, 0.9186], ["S", "32h", 0.0012, 0.2503, 0.6689], ["S", "32h", 0.0062, 0.3455, 0.499], ["S", "32h", 0.0154, 0.077, 0.751]], "relaxed_in": "PBE0", "starting_structure": "a calculated one from the Materials Project"}, "values": {"electronic_permittivity": 4.64, "static_permittivity": 8.7, "refractive_index": 2.154, "birefringence": 0.204, "lowest_optical_vibration_at_Γ_in_cm⁻¹": 55, "highest_vibration_at_Γ_without_the_longitudinal_shift_in_cm⁻¹": 413, "highest_vibration_at_Γ_with_the_longitudinal_shift_in_cm⁻¹": 413}, "notes_on_the_results": {"notes": ["Our DFT code calculated the response to a field and the vibrations at Γ by perturbation theory in PBE0, for the relaxed crystal. The force constants come from a coarser k-mesh than usual, and are corrected by the change that r²SCAN shows between the two. The field's k-mesh was a little too coarse. So the response is corrected by two thirds of the change that r²SCAN shows from that mesh to a converged one, since HSE06's electronic permittivity changed by about that share in our tests. Uncorrected, its mean is 4.57.", "Electronic permittivity ε∞, with the ions held: 5.05 along a, 4.70 along b and 4.18 along c, with a mean of 4.64. Well below the gap and above the vibrations, the mean gives a refractive index of 2.154, and the birefringence is 0.204.", "Born charges in e, as means over directions, with their range over an element's sites: Sr +2.55 to +2.57, Ga +2.53 to +2.60, S −1.97 to −1.88.", "Static permittivity, with the ions free and the cell held: 9.11 along a, 9.13 along b and 7.73 along c, with a mean of 8.66. Of the 4.01 that the ions add to the mean, 0.50 comes from the vibration at 210 cm⁻¹ (kinetic energy 77% S and 17% Ga), 0.44 from that at 189 cm⁻¹ (84% S) and 0.38 from that at 108 cm⁻¹ (60% Sr, 26% Ga and 14% S). The lowest vibration that adds 0.1 or more is at 89 cm⁻¹ (40% Sr, 30% S and 30% Ga), and adds 0.16. The polar vibrations' mean frequency, weighted by what each adds and taken over inverse squares, is 156 cm⁻¹.", "Optical vibrations at Γ, without the longitudinal shift, run from 55 to 413 cm⁻¹, and number 165. The lowest one's kinetic energy is 58% Ga and 40% S, and the highest one's 70% S and 30% Ga. With the field that a long polar wave brings, the highest frequency in any direction is 413 cm⁻¹."]}, "run_times": {"this_calculation": ["Our DFT code, PBE0 DFPT Γ-point phonons with their ground state (56 atoms, 4 k-points): 2.3 h on 32 vCPUs (AMD EPYC).", "Our DFT code, r²SCAN DFPT Γ-point phonons with their ground state, 2 runs (56 atoms): 4.6 min (4 k-points) and 4.6 min (2×2×2 k-mesh) on 16 vCPUs (Intel Xeon).", "Our DFT code, PBE0 single point (56 atoms, 3 k-points): 47 s on 16 vCPUs (AMD EPYC).", "Our DFT code, PBE0 DFPT permittivity and Born charges with their ground state (56 atoms, 3 k-points): 19 min on 32 vCPUs (Intel Xeon).", "Our DFT code, r²SCAN DFPT permittivity and Born charges with their ground state (56 atoms, 3 k-points): 4.0 min on 16 vCPUs (AMD EPYC).", "Our DFT code, r²SCAN DFPT permittivity and Born charges with their ground state (56 atoms, 2×2×2 k-mesh, 2×2×2 k-mesh for the density and further k-points of its own for the field's response): 2.3 min on 16 vCPUs (AMD EPYC).", "Together these used 89 vCPU-hours."]}}